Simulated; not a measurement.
{"formula": "La2CoIr", "space_group": "Amm2", "property": "magnetocrystalline anisotropy and orbital moments", "method": {"name": "r²SCAN with spin–orbit coupling, in the projected form, by second variation, summed by tetrahedra", "program": "dft", "known_error": "On 20 ferromagnetic metals in our tests, given their measured structures and orders, it had the measured easy direction for 16 and the anisotropy constant within a factor of two for 10, but another order can reverse its sign. r²SCAN has no unique form for spins that can tilt. On 60 random magnets with small cells, in the DFT code but with smearing, older PAW data and coarser k-meshes, the spin–orbit part in its multicollinear form, which we trust less, differed from the projected form's by a median of 21%, and had the other sign for 6. In the projected form, second variation came within 10% of self-consistent runs for 56 of the 58 of those that had both."}, "notes": ["In the calculated order, spins are opposed in half of the Co–Co pairs at 4.09 Å and in all at 5.78 Å. The real crystal's pattern can be another.", "With so heavy an element, second variation can be a third off a self-consistent result.", "The anisotropy is for 0 K, and includes the dipolar energy. We haven't tested the orbital moments against measurements.", "The remaining notes are on the crystal's structure and ground state.", "r²SCAN puts the magnetic metals Cr, Fe and Co too low in energy beside many of their compounds, so one that has been made can seem unstable, most of all where that element is among its competing phases.", "r²SCAN can give a metal moments that are too large, or that the real one lacks, and can choose the wrong order."], "values": {"anisotropy_constant_MJ_per_m3": 0.052, "anisotropy_energy_meV_per_magnetic_atom": 0.032, "hard_axis": "b", "direction_is_clear_of_the_k_point_error": false, "orbital_moments_μB": {"spins along a": {"Co": 0.082}, "spins along c": {"Co": 0.082}}}, "structure": {"cell": {"a": 4.091, "b": 4.083, "c": 11.625}, "sites": [["La", "2a", 0, 0, 0], ["La", "2b", 0.5, 0, 0.276], ["Co", "2a", 0, 0, 0.7026], ["Ir", "2b", 0.5, 0, 0.5649]], "relaxed_in": "r²SCAN", "starting_structure": "a calculated one from the Alexandria database"}, "ground_state": {"method": "r²SCAN", "program": "dft", "energy_above_hull_meV_per_atom": 163, "magnetic_order": "antiferromagnetic"}, "notes_on_the_results": {"notes": ["Spin–orbit coupling is added to the collinear state by second variation. In r²SCAN the spin moments within atomic spheres are Co ±1.61 μB.", "The easiest direction comes out as a. Spins along c cost 0.032 meV per magnetic atom more, and along b, the hardest, 1.976. The barrier between the first two is K = 0.052 MJ/m³, to within about 0.163 from the k-points and how they are summed. K is too near its error, so which direction is easier isn't settled.", "In meV per magnetic atom, the energy along c less that along a is made of −0.164 from spin–orbit coupling in second variation with smearing, +0.197 from removing the smearing and −0.002 from the dipolar fields between the atoms (without a sample's shape). Half the change in each element's spin–orbit energy is La −0.320, Co −0.160, Ir +0.278. That splits what two elements cause together equally between them, and would add up to the first part if second order were exact. The shares leave out what removing the smearing adds, so they are at best a rough guide to which element causes the anisotropy.", "Orbital moments are means over a site's atoms, projected on orthogonalised (Löwdin) atomic orbitals, in second variation, and positive where parallel to the atom's spin.", "The dipolar part is summed over the spin density of the run without spin–orbit coupling. It leaves out each atom's field on itself, taking an atom to be all the points that lie nearest to it. With touching spheres as the atoms, it would be +0.001 meV per magnetic atom, in place of −0.002.", "In its projected form, r²SCAN sees the spin density only along the direction that is being tested, so a tilt of the spins away from that direction has no exchange field.", "The finest k-mesh has 8,100 points. The directions' energies are summed on it by tetrahedra, which have no smearing but converge more slowly with the k-mesh. The density, the spin and orbital moments and the elements' shares have a Gaussian smearing of 0.1 eV. The PAW data and the cutoff, of 627 eV, are the defaults of the DFT code."]}, "run_times": {"this_property": ["r²SCAN single point (8 atoms, 300 k-points, spin-polarised): 56 s on 8 vCPUs (Intel Xeon).", "NumPy and SciPy, dipolar sum over the spin density: 3 s on 8 vCPUs (Intel Xeon).", "r²SCAN single point with force-theorem magnetic anisotropy, continued from the converged state, 2 runs (8 atoms, 300 k-points, spin-polarised): 6.3 min (2,400-point k-mesh for the non-self-consistent bands) and 15 min (8,100-point k-mesh for the non-self-consistent bands) on 8 vCPUs (Intel Xeon).", "Together these used 3.0 vCPU-hours."]}}